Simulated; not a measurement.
{"formula": "YIrGaAl4", "space_group": "P4/mmm", "property": "Mössbauer parameters", "of": {"nucleus": "193Ir"}, "method": {"name": "r²SCAN", "program": "dft", "known_error": "These runs use's own PAW data, which differ from the ground state's."}, "notes": ["Spin–orbit coupling is left out, which can move the gradients at and beside Ir. In our tests it moved some heavy elements' by next to nothing, and Bi's in Bi₂Se₃ by over half."], "structure": {"cell": {"a": 4.271, "c": 6.902}, "sites": [["Y", "1a", 0, 0, 0], ["Ir", "1b", 0, 0, 0.5], ["Ga", "1c", 0.5, 0.5, 0], ["Al", "4i", 0, 0.5, 0.3064]], "relaxed_in": "r²SCAN", "starting_structure": "a calculated one from the Open Quantum Materials Database"}, "values": {"sites": {"Ir": {"isomer_shift_mm_per_s": 0.72, "quadrupole_splitting_mm_per_s": 1.12, "Vzz_1e21_V_per_m2": 7.25, "asymmetry": 0, "Vzz_axis": "along c"}}}, "ground_state": {"method": "r²SCAN", "program": "dft", "energy_above_hull_meV_per_atom": 35, "magnetic_order": "none"}, "notes_on_the_results": {"notes": ["The parameters are for atoms at rest. Velocities are for the γ ray of 73 keV. The splitting has the sign of eQVzz, for the ground level's tabulated quadrupole moment Q of +751 mb (Stone, IAEA, INDC(NDS)-0833, 2021).", "At Ir, a coarser mesh of k-points changes the quadrupole splitting by 0.07 mm/s.", "By Löwdin's projections in the DFT code, Ir's d orbitals hold 8.21 electrons, and dxy + dx²−y² − (dxz + dyz)/2 − dz² is −0.01, with z along the axis of Vzz. These counts move charge from anions to cations, so they compare only between sites with like neighbours, and to about 0.03 electron. A positive imbalance makes Vzz more positive, but uneven p orbitals, which aren't counted, often outweigh it.", "The isomer shift is against Ir metal, from the density at the nucleus by a straight line that is fitted to the measured shifts of 7 sites. So few sites make the known error itself unsure, and five of them are complex ions, which we calculated in salts of our own choice."]}, "run_times": {"this_property": ["r²SCAN single point with electric field gradients (7 atoms, 3,150 k-points): 60 s on 4 vCPUs (Intel Xeon).", "r²SCAN single point with electric field gradients on a coarser k-mesh as a check (7 atoms, 1,452 k-points): 39 s on 4 vCPUs (Intel Xeon).", "r²SCAN single point (7 atoms, 640 k-points): 11 s on 4 vCPUs (AMD EPYC).", "Together these used 7.3 vCPU-minutes."]}}